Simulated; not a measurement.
{"property": "capture of carriers at a defect's level", "host": "α-quartz SiO₂", "formula": "SiO2", "space_group": "P3_221", "defect": "As on a site of Si next to Mg on a site of Si", "symbol": "As_Si–Mg_Si", "level": "(0/-1)", "series": ["Capture at the levels of As_Si–Mg_Si in α-quartz SiO₂", "Capture at the (0/-1) level of As_Si in α-quartz SiO₂, alone and with a neighbouring defect", "Capture at the (0/-1) level of Mg_Si in α-quartz SiO₂, alone and with a neighbouring defect"], "method": "Every value is calculated by DFT, and not measured, in our plane-wave PAW DFT code. Each is under its method's name: the screened hybrid HSE06; DD-r²SCAN, which is r²SCAN with a share of 1/ε∞ = 0.417 of unscreened exact exchange; the middle-range hybrid HISS; or plain r²SCAN, whose gap is too narrow. The cell has 144 sites, on r²SCAN's lattice, with one mean-value k-point and smooth cutoffs centred on 510 eV (HSE06 and HISS) and 540 eV (DD-r²SCAN and r²SCAN). Each charge's start came from a search of many sites, shapes and spins in r²SCAN and HSE06, on an earlier build. HSE06 relaxed those starts. To find two states that a downhill path joins, one charge's structure is then given the other charge and relaxed. Each method relaxed both states at those spins, and followed each along the line through the minima, with closed shells kept unpolarised. Lower electronic states were searched for at both minima's structures, and not at the other points. The points take a looser SCF tolerance than the default, which moved a test's energy by under 0.2 meV. Where the carrier leaves its orbital on the defect, the difference of the two curves is extended as a straight line. Levels have Kumagai and Oba's correction (Phys. Rev. B 89, 195205), and count from that method's own band edges. The ions beyond the cell are added, as a second vibration that a point charge displaces, to the relaxation energies, Huang–Rhys factors, light, barriers and cross-sections. Cross-sections follow Alkauskas, Yan and Van de Walle (Phys. Rev. B 90, 075202), on each method's anharmonic curves. All take HSE06's electron–phonon coupling with the bands within 26 meV of the edge, uncorrected for the cell's charge, and a point charge's Sommerfeld factor at HSE06's harmonic mean mass. That analysis is by our own code. There is no spin–orbit coupling, dispersion term, vibrational entropy or narrowing of the gap by vibrations.", "lab_check": {"result": "This kind missed most of the marks that were set before it was compared with measurements. Only its levels passed. The figures are HSE06's, mostly for Si, Ge and GaN, and no gate oxide or silicon nitride was checked.", "levels": "Passed in HSE06 and DD-r²SCAN, and missed in the other two. 55 of 57 were found, and missed by 0.13 eV on average (10% of the gap), and by up to 0.67. DD-r²SCAN's missed by 0.13, HISS's by 0.18 and r²SCAN's by 0.28. Differences within a host missed by 0.14 eV, which is 90% of their mean size, though those over 0.2 eV had the right sign in 93% of pairs. The only three in oxides (Ga₂O₃ and ZnO) were all about 0.4 eV too shallow (34 to 71% of their depth). HSE06's gaps of GaN and AlN are 8% too narrow, and the other hybrids' 5 to 16% too wide. Oxides' gaps may be further off.", "relaxation_energies": "Missed. 20 were too large by 0.17 eV on average (53% of the measured mean), as an offset and not a factor, and the other hybrids' were larger still. In GaN about 0.07 eV of that comes from how the measured ones are defined. Changes within a host were good to 28%, and those over 0.1 eV had the right sign in 96% of pairs. Ten phonon energies were 37% too low, largely as they leave out the ions beyond the cell.", "light": "Missed. All 16 energies were too low, by 0.45 eV on average (17%; DD-r²SCAN's missed by 12% and HISS's by 11%) and by up to 1.3 in ZnO, though changes over 0.2 eV within a host all had the right sign. Ten widths in GaN were within 11% on average, but their order was unreliable.", "cross_sections": "Missed badly. 30 of 44 got a value. The 16 that release under three times their relaxation energy were off by a median factor of 10, and by up to 10⁵. The other 14 were off by a median factor of about 6,000, and by up to 10¹⁰ or more, nearly all too low, as were all 7 at attractive centres.", "barriers": "Missed. The cross-sections' own had a value for only 11, which missed by 0.02 eV on average, or as much as their size. Of the 16 classical barriers on the curves, 8 were under 0.1 eV, and the rest were 0.12 to 2.3 eV. So a high barrier or a small cross-section here doesn't show that the real capture is slow."}, "known_error": "A random sample, of 69 levels of 25 defects, was repeated in HSE06 in a cell about twice as large, at one k-point. In gaps over 2 eV the levels moved by 0.3% of the gap on average, the relaxation energies by 1.5% of their mean and the barriers by 5% of theirs. In narrower gaps those were 1.3%, 7% and 27%, the last mostly in a few cases. Cross-sections typically moved under twofold, but at worst by over 10⁵ (in Ge). By the later, fuller set of those repeats, about one in nine distances between the minima, and one in seven Huang–Rhys factors, moved by 10% or more. Searching 26 crossings in all coordinates changed their barriers by about 20% of their mean, and lowered 5 by over 0.1 eV. In a small cell, VASP's HSE06 repeated 172 sums of the two relaxation energies to 0.3% of their mean in the wider gaps, and to 0.5% in the narrower. In one more it ended in another electronic state, and was 55% higher. A barrier that rests on an extended curve is rough. Searching 61 defects again, with three times the random moves, found a lower state at 7 of their 183 stable charges (4%).", "definitions": "Q is the mass-weighted distance along the straight line from the higher charge's minimum (x = 0) to the lower's (x = 1). A charge's relaxation energy is its energy at the other's structure above its own minimum. Its phonon energy is from the cell's curvature along Q about that minimum, and its Huang–Rhys factor counts the phonons in its relaxation. A barrier on the curves is the least classical energy at which the two states meet, with the carrier at its band's edge. Tunnelling or a crossing off the line can make a real activation energy far lower, and a repulsive centre's field adds to it. Marcus's is (released − λ)²/4λ, for the mean relaxation energy λ, where the two are within twofold. A capture is inverted if it releases more than the final charge's relaxation energy. Light's energies are vertical ones, between the level and that band's edge. They're given where they lie in the gap and both charges keep the carrier on the defect, and don't show that it glows. A width is at half height, for a Gaussian. It takes one vibration along the line for all those in the cell, and so is narrower than they would give wherever soft and stiff ones both take part. A cross-section is for direct capture by many phonons alone, into one final structure, and is the coefficient over √(3kT/m), with the density-of-states mass. It leaves out capture through excited or hydrogen-like states, other vibrations, Auger capture and light, so a real one can be far larger. The carrier is taken to be in its band, though many oxides trap holes by themselves. A host's atom between the sites, with an empty site beside it, has sometimes just swung aside by about 1 Å, with its bonds whole. A small v is a vacancy.", "notes_with_values_in_HSE06_unless_they_name_another_method": ["Some of these results are doubtful; see the notes after them."], "band_gap_eV": {"HSE06": 7.82, "DD-r²SCAN": 10.58, "HISS": 8.97, "r²SCAN": 6.61}, "level_above_valence_band_eV": {"HSE06": 2.12, "DD-r²SCAN": 3.99, "HISS": 2.82, "r²SCAN": 1.46}, "distance_between_the_minima_u½Å": {"HSE06": 4.2, "DD-r²SCAN": 2.58, "HISS": 2.57, "r²SCAN": 1.66}, "longest_move_of_an_atom_Å": {"HSE06": 0.42, "DD-r²SCAN": 0.2, "HISS": 0.2, "r²SCAN": 0.11}, "part_of_each_relaxation_energy_from_ions_beyond_the_cell_eV": 0.33, "states": [{"charge": 0, "net_spin_μB": 1, "structure_in_HSE06": "One Mg lies 0.36 Å from a 4-fold site of Si, with 4 O at 1.81 to 1.92 Å. One As lies on a 4-fold site of Si, with 4 O at 1.61 to 1.69 Å. Those two atoms are 3.14 Å apart.", "relaxation_energy_eV": {"HSE06": 0.95, "DD-r²SCAN": 1.57, "HISS": 1.42, "r²SCAN": 0.67}, "phonon_energy_meV": {"HSE06": 22, "DD-r²SCAN": 37, "HISS": 37, "r²SCAN": 32}, "Huang_Rhys_factor": {"HSE06": 31.0, "DD-r²SCAN": 36.0, "HISS": 32.0, "r²SCAN": 13.0}}, {"charge": -1, "net_spin_μB": 0, "structure_in_HSE06": "One Mg lies on a 4-fold site of Si, with 4 O at 1.86 to 1.99 Å. One As lies on a 4-fold site of Si, with 4 O at 1.61 to 1.70 Å. Those two atoms are 3.24 Å apart.", "relaxation_energy_eV": {"HSE06": 1.58, "DD-r²SCAN": 1.69, "HISS": 1.68, "r²SCAN": 0.74}, "phonon_energy_meV": {"HSE06": 24, "DD-r²SCAN": 45, "HISS": 45, "r²SCAN": 35}, "Huang_Rhys_factor": {"HSE06": 55.0, "DD-r²SCAN": 33.0, "HISS": 33.0, "r²SCAN": 14.0}}], "electron_capture": {"reaction": "As_Si–Mg_Si(0) + e⁻ → As_Si–Mg_Si(-1)", "centre": "neutral", "energy_released_eV": {"HSE06": 5.7, "DD-r²SCAN": 6.59, "HISS": 6.15, "r²SCAN": 5.15}, "barrier_rests_on_an_extended_curve_in": "HSE06", "barrier_on_the_curves_eV": {"DD-r²SCAN": "over 2.5", "HISS": "over 2.5", "r²SCAN": "over 2.5"}, "Marcus's_barrier_eV": {"HSE06": "over 2.5", "DD-r²SCAN": "over 2.5", "HISS": "over 2.5", "r²SCAN": "over 2.5"}, "emitted_light_eV": {"HSE06": 4.12, "DD-r²SCAN": 4.89, "HISS": 4.47, "r²SCAN": 4.41}, "its_width_at_0_K_eV": {"HSE06": 0.66, "DD-r²SCAN": 0.72, "HISS": 0.72, "r²SCAN": 0.56}, "absorbed_light_that_frees_the_carrier_eV": {"HSE06": 6.65, "DD-r²SCAN": 8.15, "HISS": 7.58, "r²SCAN": 5.82}, "doubts_on_the_cross_section": "In HSE06 the capture releases over three times its relaxation energy, where one vibration gives far too little, and other routes usually take over.", "direct_multiphonon_cross_section_at_300_K_cm²": {"HSE06": "under 1e-24"}, "in_HSE06": {"coupling_eV_per_u½Å": 0.0051, "coupling_taken_at": "As_Si–Mg_Si(-1)", "Sommerfeld_factor_at_300_K": 1.0}}, "hole_capture": {"reaction": "As_Si–Mg_Si(-1) + h⁺ → As_Si–Mg_Si(0)", "centre": "attractive", "energy_released_eV": {"HSE06": 2.12, "DD-r²SCAN": 3.99, "HISS": 2.82, "r²SCAN": 1.46}, "barrier_rests_on_an_extended_curve_in": "DD-r²SCAN, HISS and r²SCAN", "barrier_on_the_curves_eV": {"HSE06": "not found, as the level stops moving"}, "Marcus's_barrier_eV": {"HSE06": 0.15, "DD-r²SCAN": 0.86, "HISS": 0.26, "r²SCAN": 0.2}, "emitted_light_eV": {"HSE06": 1.18, "DD-r²SCAN": 2.43, "HISS": 1.4, "r²SCAN": 0.79}, "its_width_at_0_K_eV": {"HSE06": 0.5, "DD-r²SCAN": 0.7, "r²SCAN": 0.53}, "absorbed_light_that_frees_the_carrier_eV": {"HSE06": 3.7, "DD-r²SCAN": 5.69, "HISS": 4.5, "r²SCAN": 2.2}, "no_cross_section": "The curves give none."}, "agreement_between_methods": {"the_level_lies": {"in the gap's lower half": "HSE06, DD-r²SCAN, HISS and r²SCAN"}, "the_lower_barrier_on_the_curves_is": {"the hole's": "DD-r²SCAN, HISS and r²SCAN"}, "the_electron's_capture_is": {"inverted": "HSE06, DD-r²SCAN, HISS and r²SCAN"}, "the_hole's_capture_is": {"inverted": "HSE06, DD-r²SCAN, HISS and r²SCAN"}, "range_of_λ_among_the_hybrids_as_percent_of_its_mean": 25}, "atoms_in_HSE06": {"orbital_that_takes_the_carrier": "By Löwdin's projections at x = 0.5 and one k-point, which can make like atoms differ, it has 45% on O7 (mostly p) and 38% on O6 (mostly p), and 1% on the half of the atoms that is furthest from the defect.", "bonds_and_near_distances_that_change_most_Å_from_0_to_-1": ["O6–O7 2.57 → 3.17", "O1–Mg1 1.919 → 1.986", "Si2–O7 1.613 → 1.548", "Si1–O6 1.604 → 1.550", "O5–Mg1 1.811 → 1.865", "O8–Si2 1.604 → 1.642", "Si2–O9 1.612 → 1.647"], "columns": "atom | place at x = 0, in Å from the defect's middle | move to x = 1, in Å | moments at x = 0 and 1, in μB | Bader charges likewise", "nearest_atoms": ["Mg1 | 1.24 0.30 -0.91 | 0.15 -0.15 -0.16 | 0.01 0.00 | 1.76 1.75", "As1 | -1.24 -0.30 0.91 | 0.07 -0.02 -0.06 | 0.00 0.00 | 3.02 3.01", "O1 | 0.29 -0.59 0.50 | 0.05 -0.06 -0.08 | 0.00 0.00 | -1.27 -1.24", "O2 | -1.96 -1.72 1.44 | 0.05 0.00 -0.01 | 0.00 0.00 | -1.44 -1.45", "O3 | -2.19 0.25 -0.37 | -0.01 -0.01 0.01 | 0.00 0.00 | -1.43 -1.44", "O4 | -1.36 0.86 2.13 | 0.08 -0.03 -0.05 | 0.00 0.00 | -1.43 -1.44", "O5 | 0.43 1.78 -1.56 | 0.04 -0.07 0.07 | 0.00 0.00 | -1.66 -1.66", "O6 | 3.06 0.16 -0.50 | 0.03 0.24 0.15 | 0.35 0.00 | -1.36 -1.66", "Si1 | 3.86 -0.39 0.78 | -0.02 0.12 0.06 | 0.02 0.00 | 3.33 3.33", "Si2 | 2.39 -2.33 -2.81 | -0.18 0.04 -0.03 | 0.03 0.00 | 3.34 3.33", "O8 | 3.34 -2.96 -1.68 | -0.16 0.07 0.03 | 0.01 0.00 | -1.67 -1.68", "O9 | 3.28 -1.76 -4.02 | -0.05 -0.05 -0.01 | 0.00 0.00 | -1.67 -1.68"]}, "curves_in_HSE06": {"columns": "x | Q in u½Å | the cell's energy in eV above its own minimum, of As_Si–Mg_Si(0) | of As_Si–Mg_Si(-1). Brackets mark a point that the curve leaves out, as one charge's electrons are changing their state there or before it, and a dash one that wasn't obtained.", "points": ["-1.30 | -5.46 | 2.665 | (8.454)", "-1.01 | -4.25 | 1.444 | 6.073", "-0.71 | -2.97 | 0.636 | 4.076", "-0.40 | -1.66 | 0.179 | 2.564", "0.00 | 0.00 | 0.000 | 1.245", "0.25 | 1.05 | 0.059 | 0.684", "0.50 | 2.10 | 0.215 | 0.299", "0.75 | 3.15 | 0.409 | 0.074", "1.00 | 4.20 | 0.613 | 0.000", "1.34 | 5.64 | 1.001 | 0.142", "1.70 | 7.15 | (1.615) | 0.610", "2.05 | 8.63 | (2.488) | 1.411", "2.42 | 10.15 | – | 2.607"]}, "host_crystal": {"primitive_cell_Å": ["4.9192 0.0000 0.0000", "-2.4596 4.2602 0.0000", "0.0000 0.0000 5.4160"], "supercell_matrix": [[-2, 1, 0], [-2, -3, 0], [2, 1, 2]], "nearest_image_Å": 13, "means_over_directions_in_r²SCAN": {"optical_permittivity": 2.4, "static_permittivity": 4.5, "mean_longitudinal_optical_phonon_meV": 124}, "masses_of_one_band_and_valley_in_HSE06": {"electron": {"density_of_states": 0.49, "harmonic_mean": 0.49}, "hole": {"density_of_states": 4.2, "harmonic_mean": 3.0}}}, "notes_on_the_results": {"notes_with_values_in_HSE06_unless_they_name_another_method": ["In HSE06 the level stops moving along the line before it reaches the valence band. An excited state, which an extended curve may follow, or other motions could still take it there, so this doesn't show that holes are captured slowly.", "In DD-r²SCAN, HISS and r²SCAN an atom ended over 0.25 Å from its start, so the values are for another structure than HSE06's.", "In HISS the carrier changes its orbital on the defect between the minima. The curves keep to one orbital, so barriers beyond that change are less sure.", "A level that involves a strongly relaxed state can depend on the cell. "]}, "run_times": ["HSE06 relaxation and search for lower electronic states in our DFT code, 3 runs (144 atoms): 17 to 24 s each on one H100.", "HSE06 in our DFT code: both charges' relaxations, the points of both curves, and the searches for lower electronic states (144 atoms): 143 s on one H100.", "HSE06 relaxation of the perfect supercell, and band edges in the primitive cell, in our DFT code (144 atoms): 15 s on one H200.", "HSE06 electron–phonon couplings with the band edges in our DFT code (144 atoms): 118 s on one H100.", "DD-r²SCAN in our DFT code: both charges' relaxations, the points of both curves, and the searches for lower electronic states (144 atoms): 317 s on one H100.", "DD-r²SCAN relaxation of the perfect supercell, and band edges in the primitive cell, in our DFT code (144 atoms): 14 s on one H200.", "HISS in our DFT code: both charges' relaxations, the points of both curves, and the searches for lower electronic states (144 atoms): 226 s on one H100.", "HISS relaxation of the perfect supercell, and band edges in the primitive cell, in our DFT code (144 atoms): 24 s on one H200.", "r²SCAN in our DFT code: both charges' relaxations, the points of both curves, and the searches for lower electronic states (144 atoms): 723 s on 32 vCPUs (Intel Xeon 6975P-C).", "r²SCAN relaxation of the perfect supercell, and band edges in the primitive cell, in our DFT code (144 atoms): 10 s on 32 vCPUs (AMD EPYC)."]}